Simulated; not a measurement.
{"formula": "BaAu2Zn2", "space_group": "I4/mmm", "property": "Mössbauer parameters", "of": {"nucleus": "197Au"}, "method": {"name": "r²SCAN", "program": "dft", "known_error": "Those of linear gold(I) were 11 to 38% too small, and those of square-planar gold(III) up to 1.9 mm/s off, most of all where the measured one is near zero."}, "notes": ["Spin–orbit coupling is left out, which can move the gradients at and beside Au. In our tests it moved some heavy elements' by next to nothing, and Bi's in Bi₂Se₃ by over half.", "The line was fitted to shifts from −1.47 to +2.45 mm/s, so one outside that range may be further off."], "values": {"sites": {"Au": {"isomer_shift_mm_per_s": null, "quadrupole_splitting_mm_per_s": -1.06, "Vzz_1e21_V_per_m2": -9.98, "asymmetry": 0, "Vzz_axis": "along c (towards a neighbouring Au)"}}}, "structure": {"cell": {"a": 4.463, "c": 11.475}, "sites": [["Ba", "2a", 0, 0, 0], ["Au", "4e", 0, 0, 0.3723], ["Zn", "4d", 0, 0.5, 0.25]], "relaxed_in": "r²SCAN", "starting_structure": "a calculated one from the Open Quantum Materials Database"}, "ground_state": {"method": "r²SCAN", "program": "dft", "energy_above_hull_meV_per_atom": 13, "magnetic_order": "none"}, "notes_on_the_results": {"notes": ["The parameters are for atoms at rest. Velocities are for the γ ray of 77.3 keV. The splitting has the sign of eQVzz, for the ground level's tabulated quadrupole moment Q of +547 mb (Stone, IAEA, INDC(NDS)-0833, 2021).", "At Au the isomer shift comes out as +5.34 mm/s.", "By Löwdin's projections in the DFT code, Au's d orbitals hold 9.76 electrons, and dxy + dx²−y² − (dxz + dyz)/2 − dz² is −0.02, with z along the axis of Vzz. These counts move charge from anions to cations, so they compare only between sites with like neighbours, and to about 0.03 electron. A positive imbalance makes Vzz more positive, but uneven p orbitals, which aren't counted, often outweigh it.", "The isomer shift is against a source in Pt, from the density at the nucleus by a straight line that is fitted to the measured shifts of 12 sites. It misses those by nearly a fifth of their range, so the shift isn't given as a value."]}, "run_times": {"this_property": ["r²SCAN single point with electric field gradients (5 atoms, 3,888 k-points): 51 s on 4 vCPUs (Intel Xeon).", "r²SCAN single point with electric field gradients on a coarser k-mesh as a check (5 atoms, 1,600 k-points): 19 s on 4 vCPUs (Intel Xeon).", "r²SCAN single point (5 atoms, 864 k-points): 18 s on 4 vCPUs (AMD EPYC).", "Together these used 5.9 vCPU-minutes."]}}